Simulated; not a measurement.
{"formula": "GdS", "space_group": "Fm-3m", "property": "relaxed structure and formation energy", "method": {"name": "r²SCAN", "program": "dft", "known_error": "On compounds other than oxides and halides in our tests, it missed measured formation enthalpies by 0.06 eV per atom and volumes by 1.6% on average. Its competing phases and elements may have used one too. Put on one zero, their energies agreed within 0.13 meV per atom in nine of ten, but about one magnetic run in fifty ended in another state."}, "notes": ["A learned potential took the relaxation's first steps, and DFT finished it. No distortion of lower symmetry was looked for, except any that an order of spins or orbitals brings, so the crystal may be unstable against one.", "The hull is built from a list of measured and predicted phases of these elements, in the same method. Most of those were relaxed by a learned potential and then loosely by DFT, which in a few left the potential's cell as it was.", "The states at the Fermi level are averaged over about 0.1 eV.", "r²SCAN can choose the wrong magnetic order in a metal."], "caution": "Some of these results are doubtful; see the notes after them.", "structure": {"cell": {"a": 5.59}, "sites": [["Gd", "4a", 0, 0, 0], ["S", "4b", 0.5, 0.5, 0.5]], "relaxed_in": "r²SCAN", "before_relaxation": {"source": "a calculated one from the Materials Project", "space_group": "Fm-3m", "cell": {"a": 5.591}, "sites": [["Gd", "4a", 0, 0, 0], ["S", "4b", 0.5, 0.5, 0.5]]}}, "values": {"formation_energy_eV_per_atom": -2.271, "energy_above_hull_meV_per_atom": 0, "cohesive_energy_eV_per_atom": 5.76, "band_gap_eV": 0.0, "states_at_fermi_level_per_eV_per_atom": 0.45, "unenhanced_sommerfeld_coefficient_mJ_per_K2_per_mol_of_atoms": 1.06, "density_g_per_cm3": 7.2, "volume_Å3_per_atom": 21.83, "magnetic_order": "antiferromagnetic", "kind_of_order_is_decided_in_this_method": true, "net_moment_μB_per_formula_unit": 0.0, "dimensions_of_bonding": 3, "is_polar": false, "nearest_neighbours_Å": {"Gd–S": 2.79}, "neighbours": {"Gd": "6 S at 2.79 Å [GdS₆ octahedron]", "S": "6 Gd at 2.79 Å"}, "shortest_distances_of_other_pairs_Å": {"Gd–Gd": 3.95}, "lowest_mixture_of_other_formulas": [{"formula": "Gd8S11", "space_group": "Cmcm", "share_of_atoms": 0.864, "formation_energy_eV_per_atom": -2.345, "structure_is_by_analogy": true}, {"formula": "Gd", "share_of_atoms": 0.136}], "energy_above_that_mixture_meV_per_atom": -246}, "measured": ["The measured magnetic order is antiferromagnetic, at low temperature (quoted by Sanchez et al., Physics Letters A, 1985).", "The measured Néel temperature is 58 K (quoted by An et al., arXiv:1012.4026, 2010).", "A real order can be non-collinear, or repeat over a longer distance than any of the few arrangements that are calculated.", "Measured: cohesive energy 266 kcal/mol (mass spectrometry).", "Measured: density 7.26 g/cm³ (cubic).", "Measured: formation enthalpy -440 kJ/mol (298 K, solution calorimetry).", "Measured: formation enthalpy -440 kJ/mol, or -2.28 eV/atom (298 K, solution calorimetry)."], "notes_on_the_results": {"notes": ["The formation energy is relative to ferromagnetic hcp Gd and orthorhombic S₈.", "Learned potentials relaxed some other structures of this formula and put them higher, and DFT didn't calculate them. The nearest is in space group P-6m2, and is estimated to lie about 100 meV per atom higher.", "The relaxed crystal is itself among the listed phases, one from the Materials Project, and the Materials Project or the COD lists a sample in its space group.", "In its magnetic order, a distortion strains the crystal by up to 0.2%, which is averaged out in the structure that is given."]}, "run_times": {"relaxation_and_ground_state": ["r²SCAN single point, 7 runs (spin-polarised): from 4 s (2 atoms, 12×12×12 k-mesh, light settings) to 12 s (8 atoms, 432 k-points, light settings) on 4 vCPUs (AMD EPYC), summing to 56 s.", "r²SCAN relaxation, 2 runs (2 atoms, spin-polarised, 4 steps): 8 s (17×17×17 k-mesh) and 13 s (13×13×13 k-mesh) on 4 vCPUs.", "r²SCAN relaxation (4 atoms, 2,916 k-points, spin-polarised, 4 steps): 13 s on 16 vCPUs (AMD EPYC).", "r²SCAN single point with band energies (4 atoms, 2,916 k-points, bands at 266 k-points, spin-polarised): 11 s on 16 vCPUs (AMD EPYC).", "Together these used 12 vCPU-minutes."]}}